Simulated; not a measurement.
{"formula": "Ca2BiMnO6", "space_group": "Cmc2_1", "property": "electric field gradients and quadrupole couplings", "method": {"name": "r²SCAN+U (U = 1.7 eV on Mn)", "program": "dft", "known_error": "In our tests on 74 crystals, none a known magnet or with a U, 83 quadrupole couplings lay typically 10% from the measured ones, but small ones can be far off, and in four salts with nearly degenerate d orbitals Fe's Mössbauer splittings were mostly 1.6 to 3 times too large."}, "notes": ["The gradients are for atoms at rest. Vzz is the tensor's principal value of largest size. A coupling is the size of eQVzz/h, for the isotope's tabulated quadrupole moment Q (Stone, IAEA, INDC(NDS)-0833, 2021, and for Bi arXiv:2503.19488). A site's number counts its element's sites in the structure's order. The gradients are calculated with harder PAW data than usual, which can change the gradients at elements other than Bi by about a tenth.", "Spin–orbit coupling is left out, which can move the gradients at and beside Bi. In our tests it moved some heavy elements' by next to nothing, and Bi's in Bi₂Se₃ by over half.", "The gradients are those of the magnetic state, whose order, uneven filling of the orbitals or slight distortion can give a site a gradient or an asymmetry that the structure's symmetry forbids. Where it makes a site's atoms differ, the largest is given. An NQR line leaves out the hyperfine field of that order, which would split it.", "The remaining notes are on the crystal's structure and ground state.", "In our tests on oxides, the gap in r²SCAN with a U missed measured ones by 0.5 eV on average, and was about as often too wide as too narrow.", "r²SCAN+U can choose the wrong magnetic order, or give one to a crystal that really has none."], "caution": "Some of these results are doubtful; see the notes after them.", "structure": {"cell": {"a": 8.851, "b": 11.848, "c": 5.533}, "sites": [["Ca", "8b", 0.196, 0.1057, 0], ["Bi", "4a", 0, 0.4088, 0.0123], ["Mn", "4a", 0, 0.1835, 0.4508], ["O", "4a", 0, 0.0531, 0.319], ["O", "4a", 0, 0.183, 0.7558], ["O", "8b", 0.1523, 0.4967, 0.7515], ["O", "8b", 0.1551, 0.2453, 0.3307]], "relaxed_in": "r²SCAN+U (U = 1.7 eV on Mn)", "starting_structure": "a calculated one from the Open Quantum Materials Database"}, "values": {"sites": {"Ca": {"Vzz_1e21_V_per_m2": 2.87, "asymmetry": 0.79, "isotope": "43Ca", "quadrupole_coupling_size_MHz": 2.83, "highest_NQR_line_MHz": 0.566}, "Bi": {"Vzz_1e21_V_per_m2": -32.2, "asymmetry": 0.24, "Vzz_axis": "at 51° to its shortest bond (to O)", "isotope": "209Bi", "quadrupole_coupling_size_MHz": 328, "highest_NQR_line_MHz": 54.5}, "Mn": {"Vzz_1e21_V_per_m2": -1.13, "asymmetry": 0.19, "isotope": "55Mn", "quadrupole_coupling_size_MHz": 9.02, "highest_NQR_line_MHz": 2.68}, "O1": {"Vzz_1e21_V_per_m2": 7.8, "asymmetry": 0.25, "isotope": "17O", "quadrupole_coupling_size_MHz": 4.83, "highest_NQR_line_MHz": 1.43}, "O2": {"Vzz_1e21_V_per_m2": 7.01, "asymmetry": 0.02, "isotope": "17O", "quadrupole_coupling_size_MHz": 4.34, "highest_NQR_line_MHz": 1.3}, "O3": {"Vzz_1e21_V_per_m2": 4.82, "asymmetry": 0.97, "isotope": "17O", "quadrupole_coupling_size_MHz": 2.98, "highest_NQR_line_MHz": 0.792}, "O4": {"Vzz_1e21_V_per_m2": 7.44, "asymmetry": 0.24, "isotope": "17O", "quadrupole_coupling_size_MHz": 4.6, "highest_NQR_line_MHz": 1.36}}}, "ground_state": {"method": "r²SCAN+U", "program": "dft", "energy_above_hull_meV_per_atom": 44, "magnetic_order": "ferromagnetic"}, "notes_on_the_results": {"notes": ["By Löwdin's projections, Bi's p orbital along the axis of Vzz holds 0.67 electrons, and the two across it 0.52 each on average. These counts move charge from anions to cations, so they compare only between sites with like neighbours, and to about 0.03 electron. In our tests an imbalance of under 0.2 electron followed the gradient poorly.", "Where the asymmetry is near 1, Vzz's sign and axis say little.", "The remaining notes are on the crystal's structure and ground state.", "The electrons with a U may settle in several states, and this is the lowest that a search found in this cell."]}, "run_times": {"this_property": ["r²SCAN+U single point with electric field gradients (20 atoms, 256 k-points, spin-polarised, 800 eV cutoff): 2.1 min on 16 vCPUs (AMD EPYC).", "r²SCAN+U single point (20 atoms, 256 k-points, spin-polarised): 88 s on 16 vCPUs (AMD EPYC).", "Together these used 57 vCPU-minutes."]}}